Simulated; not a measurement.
{"formula": "Ti2FeP", "space_group": "P2_1/m", "property": "altermagnetism and spin splitting", "method": {"name": "r²SCAN", "program": "dft", "known_error": "Its classing of a given order agreed with a second analysis for all 137 antiferromagnets in our tests, so it is as sure as the calculated order and structure."}, "notes": ["The remaining notes are on the crystal's structure and ground state.", "r²SCAN puts the magnetic metals Cr, Fe and Co too low in energy beside many of their compounds, so one that has been made can seem unstable, most of all where that element is among its competing phases.", "r²SCAN can give a metal moments that are too large, or that the real one lacks, and can choose the wrong order."], "values": {"is_altermagnet": false, "largest_spin_moment_within_a_sphere_μB": 1.67}, "structure": {"cell": {"a": 4.96, "b": 3.418, "c": 7.084, "beta": 109.61}, "sites": [["Ti", "2e", 0.2115, 0.25, 0.4259], ["Ti", "2e", 0.7247, 0.25, 0.9314], ["Fe", "2e", 0.115, 0.25, 0.7844], ["P", "2e", 0.6303, 0.25, 0.2878]], "relaxed_in": "r²SCAN", "starting_structure": "a guess, made by putting other elements into a known structure and scaling its cell"}, "ground_state": {"method": "r²SCAN", "program": "dft", "energy_above_hull_meV_per_atom": 180, "magnetic_order": "antiferromagnetic"}, "notes_on_the_results": {"notes": ["In the calculated order, spins are parallel out to 3.99 Å, and opposed in all of the Fe–Fe pairs at 4.17 Å and in none at 4.36 Å. The real crystal's pattern can be another.", "It isn't an altermagnet, since a translation takes one spin's atoms to the other's, which makes the two spins' bands the same at every k-point. None of the orders that were searched is one."]}}